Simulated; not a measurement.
{"formula": "Sn(PF6)F", "space_group": "P1", "property": "point defect", "of": {"defect": "S on F's site", "site": ["F", "1a", 0.0279, 0.9495, 0.4279]}, "method": {"name": "HSE06 supercell at one k-point, with the atoms held where r²SCAN+rVV10 left them after a search in PBEsol, and corrected for its size", "program": "VASP 6.6.1, with our DFT code for the band gap and the permittivities, and pydefect 0.10.1 for the correction"}, "notes": ["The remaining notes are on the crystal's structure and ground state.", "The gap of a halide in r²SCAN+rVV10 is typically 25 to 35% too narrow, by our tests."], "caution": "Some of these results are doubtful; see the notes after them.", "values": {"host_band_gap_eV": 6.24, "stable_charges": [3, 2, 1, 0, -1], "further_charges_may_be_stable": true, "transition_levels": [{"charges": "+3/+2", "above_valence_band_eV": 1.22, "below_conduction_band_eV": 5.02}, {"charges": "+2/+1", "above_valence_band_eV": 1.36, "below_conduction_band_eV": 4.89}, {"charges": "+1/0", "above_valence_band_eV": 1.92, "below_conduction_band_eV": 4.32}, {"charges": "0/-1", "above_valence_band_eV": 2.35, "below_conduction_band_eV": 3.9}]}, "structure": {"cell": {"a": 4.697, "b": 6.998, "c": 7.218, "alpha": 105.32, "beta": 103.42, "gamma": 90.5}, "sites": [["Sn", "1a", 0, 0, 0], ["Sn", "1a", 0.3491, 0.6933, 0.597], ["P", "1a", 0.5954, 0.5394, 0.0864], ["P", "1a", 0.887, 0.158, 0.5167], ["F", "1a", 0.0279, 0.9495, 0.4279], ["F", "1a", 0.0847, 0.1621, 0.7375], ["F", "1a", 0.1533, 0.2774, 0.4795], ["F", "1a", 0.3365, 0.4197, 0.1269], ["F", "1a", 0.3923, 0.5331, 0.8649], ["F", "1a", 0.4656, 0.7466, 0.1751], ["F", "1a", 0.5396, 0.9243, 0.868], ["F", "1a", 0.627, 0.0338, 0.5547], ["F", "1a", 0.6955, 0.1438, 0.2962], ["F", "1a", 0.7233, 0.3342, 0.9894], ["F", "1a", 0.7583, 0.3624, 0.6064], ["F", "1a", 0.8007, 0.5497, 0.301], ["F", "1a", 0.8573, 0.6612, 0.0399], ["F", "1a", 0.986, 0.7701, 0.7274]], "relaxed_in": "r²SCAN+rVV10", "starting_structure": "a guess, made by putting other elements into another crystal's structure, and relaxing or resizing it with learned potentials"}, "ground_state": {"method": "r²SCAN+rVV10", "program": "our DFT code", "energy_above_hull_meV_per_atom": 0, "magnetic_order": "none"}, "notes_on_the_results": {"notes": ["Charges from +3 to −1 were calculated, in a supercell of 90 atoms whose images lie 10.4 Å apart. There, at one mean-value k-point, away from Γ, VASP relaxed 18 defect structures with PBEsol, and then, with r²SCAN+rVV10, the best at each charge that the defect held. A relaxation stops, often at its first step in the second functional, once it is predicted to gain under 4 meV more in the first or 8 meV in the second, and that gain is counted. One that runs out of steps may have up to 50 meV left. The size correction (after Kumagai and Oba) uses a static permittivity of 10.9 to 17.9 by axis. Of three sites it is on the one that is lowest at a charge of −1, by 0.05 and 0.17 eV in PBEsol. Its other charges were started only there, and on another site its levels may differ. Of the 14 sites that F has, only three were calculated.", "VASP then ran HSE06 on five of the defect's structures and on the perfect cell, with the atoms held. Those are the states that were stable in r²SCAN or might become so, and the hybrid hasn't tested any other charge. The valence-band top is the perfect cell's highest level, moved by r²SCAN's step from its k-point to the true top, and the gap of 6.2 eV is HSE06's by our DFT code. These values leave out spin–orbit coupling, which narrows the ground state's gap by 0.05 eV.", "As the Fermi level rises through the gap, the defect's charge goes from +3 to +2, then +1, then 0, then −1. (+3/+2) lies 1.22 eV above the valence-band top and 5.02 eV below the conduction-band bottom. (+2/+1) lies 1.36 eV above the valence-band top and 4.89 eV below the conduction-band bottom. (+1/0) lies 1.92 eV above the valence-band top and 4.32 eV below the conduction-band bottom. (0/−1) lies 2.35 eV above the valence-band top and 3.90 eV below the conduction-band bottom.", "Counting from the valence-band top, the study from r²SCAN+rVV10's energies, in the same gap, has (+3/+2) at 1.08 eV; (+2/+1) at 1.47 eV; (+1/0) at 1.84 eV; (0/−1) at 2.38 eV.", "At a charge of −1, it has 1 P at 2.11 Å and 2 Sn at 2.62 to 2.69 Å, where F had 1 P at 1.64 Å and 1 Sn at 2.71 Å, and lies 0.4 Å off the site. At a charge of 0, with one unpaired electron and 86% of the atoms' spin on one S, it has 1 P at 2.18 Å, 1 F at 2.64 Å and 1 Sn at 2.82 Å, where F had 1 P at 1.64 Å, 1 F at 2.27 Å and 1 Sn at 2.71 Å, and lies 0.4 Å off the site. At a charge of +1, it has 1 P at 2.22 Å, 1 Sn at 2.33 Å and 3 F at 2.62 to 2.70 Å, where F had 1 P at 1.64 Å and 2 F at 2.28 Å, and lies 1.2 Å off the site, and 2 F atoms have moved 0.6 to 0.8 Å away from the defect's site. At a charge of +2, with one unpaired electron and 82% of the atoms' spin on one S, it has 1 P at 2.34 Å, 1 Sn at 2.45 Å and 5 F at 2.54 to 2.77 Å, where F had 1 P at 1.64 Å and 3 F at 2.28 Å, and lies 1.5 Å off the site, and one Sn atom has moved 0.8 Å away from the defect's site. At a charge of +3, it has 1 F at 1.68 Å, where F had 1 P at 1.64 Å (of which 1 P is now 2.53 Å away), and lies 1.0 Å off the site, and 3 F atoms have moved 0.8 to 1.0 Å towards the defect's site.", "At a charge of +3, HSE06 leaves a force of 1.0 eV/Å, net of any in the perfect cell, on an atom, so that state might gain up to some tenths of an eV by relaxing.", "No charge more positive than +3 was calculated, though it may reach one, so a level may be missing. Only the nearest neighbours are listed, so longer bonds may be left out.", "The charge +2 is stable by only 0.07 eV, which is within this method's error, so it may not be stable at all. In the study in r²SCAN, the last hole at a charge of +3 and +2 is bound hardly more deeply, if at all, than one that traps itself in the perfect crystal, which gains 1.52 eV with its self-interaction avoided. So it may belong or pass to the host, and those charges may not be stable. HSE06 often makes so wide a gap too narrow, by a few tenths of an eV or, in the widest, by over 2 eV, so levels may lie further from one edge or both than is given, and one just inside the true gap may be missed."], "on_the_method": {"known_error": "Only two deep acceptors' levels were checked, which were 0.06 and 0.13 eV deeper than measured."}}, "run_times": {"this_property": ["Our DFT code, r²SCAN single point (18 atoms, 45 k-points): 16 s on 4 vCPUs (AMD EPYC).", "Our DFT code, r²SCAN single point (18 atoms, 200 k-points): 14 s on 16 vCPUs (AMD EPYC).", "Our DFT code, r²SCAN single point with band energies, 3 runs (18 atoms, 45 k-points): from 6 s (bands at 30 k-points) to 20 s (bands at 170 k-points) on 16 vCPUs, summing to 37 s.", "Our DFT code, HSE06 single point with band energies (18 atoms, 36 k-points, bands at 2 k-points): 2.1 min on 16 vCPUs (Intel Xeon).", "Our DFT code, r²SCAN single point with band energies (18 atoms, 96 k-points, bands at 4 k-points): 6 s on 16 vCPUs (AMD EPYC).", "Our DFT code, r²SCAN DFPT Γ-point phonons, permittivity and Born charges with their ground state (18 atoms, 45 k-points, further k-points of its own for the field's response): 96 s on 16 vCPUs (Intel Xeon).", "pydefect, finite-size charge corrections, 23 runs: 2 to 3 s each on 4 vCPUs, summing to 57 s.", "Its runs, timed or not, include those on the perfect crystal, and the semilocal search for the defect's structures."]}}